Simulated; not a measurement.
{"formula": "K3Np(PO4)2", "space_group": "P2_1/m", "property": "relaxed structure and formation energy", "method": {"name": "r²SCAN+U (U = 1 eV on Np)", "program": "dft", "known_error": "On 18 oxides and halides of Np and Pu in our tests, each left out of the fit of its elements' energies, it missed measured formation enthalpies by 0.04 eV per atom on average, but, partly against estimated enthalpies, it put some halides 0.05 to 0.27 too low."}, "notes": ["A learned potential took the relaxation's first steps, and DFT finished it. No distortion of lower symmetry was looked for, except any that an order of spins or orbitals brings, so the crystal may be unstable against one.", "The values with spin–orbit coupling rest on a further run, with no atom moved and the spins started along c. All the others leave it out.", "The hull is built from a list of measured and predicted phases of these elements, in the same method. Most of those were relaxed by a learned potential and then loosely by DFT, which in a few left the potential's cell as it was.", "The energies of the metals with a U, and of O₂, F₂ and Cl₂, each have a shift that is fitted to measured formation enthalpies.", "A label such as K1 counts that element's sites, in the structure's order.", "The formation energy is relative to bcc K, Np's fitted energy, black P (measured enthalpies usually start from red P or else from white P, which lies higher) and O₂'s fitted energy.", "Our list of phases has no other structure of this formula, so none was compared.", "The moments on neptunium are the spins alone, without the orbital moment, which opposes the spin and is usually as large or larger. The real moments on neptunium, and their order, may be quite different, or they may vanish.", "Neptunium has no stable isotope, so this crystal is radioactive.", "The formation energy isn't corrected for spin–orbit coupling.", "In our tests on NpO₂ and PuO₂, the gap in r²SCAN+U was 0.9 to 1.4 eV too narrow (against the measured gaps in McCleskey et al., J. Appl. Phys. 113, 013515, 2013).", "With spin–orbit coupling a gap in r²SCAN+U is usually too narrow, so it needn't be nearer the real one than the gap without.", "r²SCAN+U can choose the wrong magnetic order, or give one to a crystal that really has none."], "caution": "Some of these results are doubtful; see the notes after them.", "values": {"formation_energy_eV_per_atom": -2.825, "energy_above_hull_meV_per_atom": 0, "band_gap_eV": 2.89, "gap_is_direct": false, "least_direct_gap_eV": 2.92, "density_g_per_cm3": 4.47, "volume_Å3_per_atom": 14.43, "magnetic_order": "ferromagnetic", "kind_of_order_is_decided_in_this_method": false, "net_moment_μB_per_formula_unit": 4.0, "band_gap_with_spin_orbit_eV": 2.74, "dimensions_of_bonding": 3, "is_polar": false, "nearest_neighbours_Å": {"P–O": 1.52, "Np–O": 2.37, "K–O": 2.67}, "neighbours": {"K1": "9 O at 2.69 to 2.97 Å", "K2": "10 O at 2.68 to 3.21 Å [3 more O at 3.77 to 3.78 Å]", "K3": "11 O at 2.67 to 3.14 Å", "Np": "7 O at 2.37 to 2.57 Å [2 more O at 3.15 Å]", "P1 and P2": "4 O at 1.52 to 1.55 Å", "O1, O5 and O6": "1 P at 1.54 to 1.55 Å, 1 Np at 2.37 to 2.53 Å and 4 K at 2.72 to 3.14 Å", "O2": "1 P at 1.55 Å, 1 Np at 2.57 Å and 1 K at 2.67 Å", "O3": "1 P at 1.55 Å, 1 Np at 2.52 Å and 4 K (1 at 2.69, 2 at 2.82 and 1 at 3.21 Å)", "O4": "1 P at 1.52 Å and 5 K at 2.68 to 2.99 Å"}, "shortest_distances_of_other_pairs_Å": {"K–P": 3.23, "K–K": 3.43, "K–Np": 3.75}, "lowest_mixture_of_other_formulas": [{"formula": "K3PO4", "space_group": "Pnma", "share_of_atoms": 0.571, "formation_energy_eV_per_atom": -2.467, "structure_is_from": "the Materials Project"}, {"formula": "NpPO4", "space_group": "P2_1/c", "share_of_atoms": 0.429, "formation_energy_eV_per_atom": -3.19, "structure_is_by_analogy": true}], "energy_above_that_mixture_meV_per_atom": -48}, "structure": {"cell": {"a": 7.471, "b": 5.628, "c": 9.61, "beta": 90.81}, "sites": [["K", "2e", 0.0101, 0.25, 0.1907], ["K", "2e", 0.2983, 0.25, 0.9158], ["K", "2e", 0.8612, 0.25, 0.5944], ["Np", "2e", 0.5088, 0.25, 0.2928], ["P", "2e", 0.3001, 0.25, 0.5742], ["P", "2e", 0.7376, 0.25, 0.9153], ["O", "2e", 0.2181, 0.25, 0.4254], ["O", "2e", 0.5059, 0.25, 0.5604], ["O", "2e", 0.6823, 0.25, 0.0701], ["O", "2e", 0.9404, 0.25, 0.9005], ["O", "4f", 0.2398, 0.0257, 0.6535], ["O", "4f", 0.3427, 0.5263, 0.1561]], "relaxed_in": "r²SCAN+U (U = 1 eV on Np)", "before_relaxation": {"source": "a guess, made by putting other elements into another crystal's structure, and relaxing or resizing it with learned potentials", "space_group": "P2_1/m", "cell": {"a": 7.517, "b": 5.676, "c": 9.609, "beta": 91.09}, "sites": [["K", "2e", 0.0069, 0.25, 0.1909], ["K", "2e", 0.2963, 0.25, 0.9147], ["K", "2e", 0.8601, 0.25, 0.591], ["Np", "2e", 0.5074, 0.25, 0.2889], ["P", "2e", 0.3069, 0.25, 0.5727], ["P", "2e", 0.7371, 0.25, 0.9137], ["O", "2e", 0.2185, 0.25, 0.4257], ["O", "2e", 0.5103, 0.25, 0.5516], ["O", "2e", 0.6822, 0.25, 0.0692], ["O", "2e", 0.9382, 0.25, 0.8992], ["O", "4f", 0.2515, 0.0289, 0.6539], ["O", "4f", 0.3423, 0.5276, 0.1564]]}}, "notes_on_the_results": {"notes": ["Another state ties with parallel spins, which are shown by convention.", "The lowest orders that were compared lie within 1 meV per magnetic atom of each other, so in this method the crystal would order only below about 10 K, if at all, unless other pairs of spins couple more strongly.", "Through its 7 O, Np shares an edge with 1 P, and corners with 5 P. Through its 4 O, P1 shares an edge with 1 Np, and corners with 2 Np. Through its 4 O, P2 shares corners with 3 Np. That count leaves out K.", "The relaxed crystal is itself among the listed phases, one built by analogy with a form of K₃LaP₂O₈.", "The magnetic order is undecided, since the lowest states are too close to rank with confidence.", "The gap depends on the order: in r²SCAN+U and on the same k-points, another state, with opposed spins and no net moment, has a gap that is 0.08 eV wider.", "Occupations of the f shells' natural orbitals, out of 1 for each spin, with U = 1 eV on Np: Np, majority 1.00 × 2, 0.99 × 2, 0.04 × 2, 0.02 and minority 0.03 × 2, 0.02 × 3, 0.01 × 2. These 5f orbitals are found without spin–orbit coupling, which would mix them, so the real states are combinations of them.", "The electrons with a U may settle in several states, and this is the lowest that a search found in this cell.", "The band gap is indirect, from the zone-boundary point k = (0, 0.5, 0.5) to the zone-boundary point k = (0.5, 0, 0). Both edges of the gap belong to the majority spin. The least direct gap within one spin lies at Γ. Here k is in the reciprocal axes of the conventional cell."]}, "run_times": {"relaxation_and_ground_state": ["The learned potential PET-OMat, first guess at the structure, which DFT may not use (28 atoms): 9 s on 4 vCPUs (AMD EPYC).", "r²SCAN+U single point, 17 runs (spin-polarised): from 10 s (28 atoms, 24 k-points, light settings) to 3.3 min (56 atoms, 48 k-points) on 16 vCPUs, summing to 12 min.", "r²SCAN+U single point, 2 runs (28 atoms, 18 k-points, spin-polarised, light settings): 32 to 43 s each on 4 vCPUs (Intel Xeon).", "r²SCAN+U search for the lowest filling of the orbitals, 2 runs (28 atoms, 8 k-points, spin-polarised, light settings): 48 to 52 s each on 4 vCPUs (Intel Xeon).", "r²SCAN+U relaxation (28 atoms, 24 k-points, spin-polarised, 8 steps): 96 s on 16 vCPUs (AMD EPYC).", "r²SCAN+U single point with band energies, 3 runs (28 atoms, spin-polarised): from 36 s (18 k-points, bands at 18 k-points) to 93 s (96 k-points, bands at 73 k-points) on 16 vCPUs, summing to 3.0 min.", "r²SCAN+U+SOC single point with band energies, 2 runs (28 atoms, 18 k-points): 4.1 min (bands at 18 k-points) and 28 min (with a search for the band edges over many further k-points) on 16 vCPUs (Intel Xeon).", "Together these used 13 vCPU-hours."]}}